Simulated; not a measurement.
{"formula": "CuAs2O4", "space_group": "P4_2/mbc", "property": "the optical frequencies, with the atoms that move in each", "method": {"name": "lattice dynamics at Γ, starting from the crystal as relaxed in HSE06+D3", "program": "our DFT code", "as_run": ["Our DFT code calculated the vibrations at Γ by perturbation theory in HSE06+D3, for the relaxed crystal, in its magnetic order. The force constants come from a coarser k-mesh than usual, on which soft polar vibrations come out too soft."], "in_general": "The harmonic frequencies at the zone centre of the primitive cell are calculated in the ground state's own method and magnetic order, for a metal or an insulator. They leave out the longitudinal shift, anharmonicity and the rest of the zone, so they can't show that a crystal is stable. Against 15 or more crystals' measurements, r²SCAN's and HSE06's highest frequency was typically 2 or 3% off, more if soft. Our DFT code gives the force constants, or VASP the forces on displaced atoms, from which our own scripts take them. The scripts impose the crystal's symmetry and the acoustic sum rule, and find the modes."}, "notes": ["Our DFT code calculated the vibrations at Γ by perturbation theory in HSE06+D3, for the relaxed crystal, in its magnetic order. The force constants come from a coarser k-mesh than usual, on which soft polar vibrations come out too soft."], "caution": "Some of these results are doubtful; see the notes after them.", "structure": {"cell": {"a": 8.537, "c": 5.527}, "sites": [["Cu", "4d", 0, 0.5, 0.25], ["As", "8h", 0.1602, 0.1994, 0], ["O", "8g", 0.2021, 0.7021, 0.25], ["O", "8h", 0.1233, 0.4013, 0]], "relaxed_in": "HSE06+D3", "starting_structure": "a measured one from the Crystallography Open Database"}, "values": {"lowest_optical_vibration_at_Γ_in_cm⁻¹": null, "highest_vibration_at_Γ_without_the_longitudinal_shift_in_cm⁻¹": null}, "notes_on_the_results": {"notes": ["This tool's values are printed only as calculated, and are too unsure to count as results. It has a soft vibration that may be polar, which may need a finer k-mesh than is used for a cell of this size.", "Optical vibrations at Γ in cm⁻¹, each with the element that has the largest share of its kinetic energy: 31 (72% As), 50 (×2, 66% As), 57 (61% O), 67 (51% As), 72 (×2, 53% As), 72 (73% As), 86 (57% O), 92 (×2, 45% As), 106 (×2, 84% Cu), 120 (68% As), 126 (×2, 88% O), 138 (72% As), 139 (×2, 56% O), 139 (69% As), 143 (72% As), 170 (53% O), 179 (56% O), 183 (×2, 61% As), 191 (55% As), 196 (×2, 64% Cu), 212 (66% As), 225 (57% O), 244 (56% O), 256 (73% As), 259 (×2, 41% O), 270 (81% As), 280 (×2, 57% O), 281 (×2, 57% As), 316 (58% O), 341 (47% O), 383 (54% O), 395 (×2, 81% O), 412 (62% O), 413 (×2, 98% O), 425 (×2, 43% O), 435 (47% O), 446 (73% O), 457 (57% O), 465 (×2, 76% O), 483 (83% O), 513 (81% O), 514 (79% O), 517 (84% O), 520 (×2, 86% O), 525 (80% O), 528 (84% O), 528 (×2, 78% O), 559 (84% O), 586 (×2, 94% O), 586 (98% O), 603 (100% O), 626 (×2, 88% O), 659 (90% O), 683 (92% O), 746 (×2, 89% O), 785 (×2, 90% O), 788 (91% O), 807 (91% O), 825 (90% O), 837 (89% O). In a polar crystal these are the transverse frequencies.", "Each element's frequency in cm⁻¹, if one of its atoms moved in every primitive cell, all in step, with the other atoms held, as a root mean square over sites and directions: Cu 259, As 294 and O 499. The root mean square of all the frequencies at Γ, with the three acoustic ones as zero, is 420 cm⁻¹."]}, "run_times": {"this_calculation": ["Our DFT code, HSE06+D3 DFPT Γ-point phonons with their ground state (28 atoms, 8 k-points, spin-polarised): 29 min on 32 vCPUs (AMD EPYC)."]}}